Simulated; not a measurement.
{"formula": "AgCoO2", "space_group": "R-3m", "property": "orbital make-up of the electronic states", "method": {"name": "r²SCAN+U (U = 2.3 eV on Co), with Löwdin's projections of the states", "program": "our DFT code", "known_error": "In our tests on eleven compounds of Cr to Ni, VASP's U, which acts on other orbitals than our DFT code's, gave the d states 1 to 9 points more of the valence edge, in one made the lowest empty state another band's, and moved the d states' centre up by up to 0.4 eV and the anion's p down by up to 0.6 in the five where those were compared, while another choice of orbitals often changes a share by 10 to 60% of itself."}, "notes": ["Our DFT code projects the states on free atoms' orbitals, made orthogonal by Löwdin's method, and our own script averages over energy, so counts and shares are approximate.", "A shell's centre is the mean energy of the middle 80% of its filled states, over all its element's atoms, and its marks are the means around their 10% and 90% points. Its count includes its share of the bonds, so a formally empty shell has one too.", "What a shell has below the lowest energy that is counted, as in the 2s bands of N, O and F, is left out, so its count can be short.", "Energies are from the valence-band top, and states are counted down to −12 eV. A shell may have gaps between its marks, so its centre is a mean and needn't be a level. Weight in a distant band can pull a mark far out, and the centre too.", "The U lowers the filled states of the shell that it acts on and raises the empty ones, so these figures depend on its size.", "The shares of the highest filled and the lowest empty state are means over any states that are degenerate with them. Those within 0.3 eV can differ, since a flatter band nearby can outweigh that state.", "The rest of the states lies in shells that aren't named, such as most elements' outer s, or in no orbital, as between the atoms. Most metals' empty p shells aren't projected on, so their neighbours' counts and shares take in part of that weight.", "The remaining notes are on the crystal's structure and ground state.", "r²SCAN+U puts Cu's and Ag's filled d levels too high, so such a compound's gap is typically 0.8 to 1.5 eV too narrow, and can close."], "structure": {"cell": {"a": 2.867, "c": 18.382}, "sites": [["Ag", "3a", 0, 0, 0], ["Co", "3b", 0, 0, 0.5], ["O", "6c", 0, 0, 0.1144]], "relaxed_in": "r²SCAN+U (U = 2.3 eV on Co)", "starting_structure": "a calculated one from the Alexandria database"}, "values": {"filled_shells": {"Ag 4d": {"electrons_per_atom": 9.7, "centre_eV": -3.47, "lower_mark_eV": -5.2, "upper_mark_eV": -1.7}, "Co 3d": {"electrons_per_atom": 7.2, "centre_eV": -2.21, "lower_mark_eV": -5.4, "upper_mark_eV": -0.8}, "O 2p": {"electrons_per_atom": 5.0, "centre_eV": -3.9, "lower_mark_eV": -6.4, "upper_mark_eV": -1.0}}, "shares_within_0.3_eV_of_the_valence_band_top_percent": {"Ag 4d": 40, "O 2p": 30, "Co 3d": 22, "the rest": 8}, "shares_within_0.3_eV_of_the_conduction_band_bottom_percent": {"Co 3d": 53, "O 2p": 9, "Ag 4d": 6, "the rest": 32}, "shares_of_the_highest_filled_state_percent": {"Ag 4d": 35, "O 2p": 32, "Co 3d": 27, "the rest": 7}, "shares_of_the_lowest_empty_state_percent": {"Co 3d": 55, "Ag 4d": 7, "O 2p": 5, "the rest": 33}}, "ground_state": {"method": "r²SCAN+U", "program": "our DFT code", "energy_above_hull_meV_per_atom": 0, "magnetic_order": "none"}, "run_times": {"this_property": ["Our DFT code, r²SCAN+U single point with density of states (4 atoms, 10×10×10 k-mesh, 22×22×22 k-mesh for the density of states): 26 s on 4 vCPUs (AMD EPYC)."]}}